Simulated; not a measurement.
{"formula": "Ba4BiSbO", "space_group": "Cmcm", "property": "orbital make-up of the electronic states", "method": {"name": "r²SCAN+rVV10, with Löwdin's projections of the states", "program": "our DFT code", "known_error": "In our tests on 61 crystals, our DFT code and VASP agreed within 0.05 eV on a centre and 1 point on a share nine times in ten, but another choice of orbitals often changes a share by 10 to 60% of itself, and typically moves a centre by 0.1 eV, or by 0.3 for an early metal's d and 0.7 for a metal's p."}, "notes": ["Our DFT code projects the states on free atoms' orbitals, made orthogonal by Löwdin's method, and our own script averages over energy, so counts and shares are approximate.", "A shell's centre is the mean energy of the middle 80% of its filled states, over all its element's atoms, and its marks are the means around their 10% and 90% points. Its count includes its share of the bonds, so a formally empty shell has one too.", "What a shell has below the lowest energy that is counted, as in the 2s bands of N, O and F, is left out, so its count can be short.", "Energies are from the valence-band top, and states are counted down to −12 eV, or −17 for Ba 5p, Bi 6s and Sb 5s. A shell may have gaps between its marks, so its centre is a mean and needn't be a level. Weight in a distant band can pull a mark far out, and the centre too.", "The shares of the highest filled and the lowest empty state are means over any states that are degenerate with them. Those within 0.3 eV can differ, since a flatter band nearby can outweigh that state.", "The rest of the states lies in shells that aren't named, such as most elements' outer s, or in no orbital, as between the atoms. Most metals' empty p shells aren't projected on, so their neighbours' counts and shares take in part of that weight.", "The empty d shell of Ba is projected on for the shares, and not for the counts.", "The d shell of Ba is wide enough to take in part of the neighbours' states, so its weight in the filled states can be too high.", "These states are calculated without spin–orbit coupling, which would split Ba 5p, Bi 6p and Sb 5p, and could mix or swap the make-up of the band edges.", "The remaining notes are on the crystal's structure and ground state.", "The ground state's two gaps alone don't show whether spin–orbit coupling has inverted the bands.", "Without spin–orbit coupling, the gap in r²SCAN+rVV10 of a compound of Pb, Bi or Po can be far wider than the real one, as it is in PbTe and Bi₂Te₃.", "With spin–orbit coupling a gap in r²SCAN+rVV10 is usually too narrow, unless the bands are inverted, so it needn't be nearer the real one than the gap without."], "structure": {"cell": {"a": 7.437, "b": 18.436, "c": 7.442}, "sites": [["Ba", "4c", 0, 0.0743, 0.25], ["Ba", "4c", 0, 0.4157, 0.25], ["Ba", "8d", 0.25, 0.25, 0], ["Bi", "4c", 0, 0.6108, 0.25], ["Sb", "4c", 0, 0.8864, 0.25], ["O", "4c", 0, 0.2603, 0.25]], "relaxed_in": "r²SCAN+rVV10", "starting_structure": "a calculated one from the Alexandria database"}, "values": {"filled_shells": {"Ba 5p": {"electrons_per_atom": 5.9, "centre_eV": -13.44, "lower_mark_eV": -13.9, "upper_mark_eV": -12.7}, "Bi 6s": {"electrons_per_atom": 1.8, "centre_eV": -9.41, "lower_mark_eV": -9.8, "upper_mark_eV": -9.3}, "Bi 6p": {"electrons_per_atom": 4.8, "centre_eV": -0.92, "lower_mark_eV": -1.6, "upper_mark_eV": -0.4}, "Sb 5s": {"electrons_per_atom": 1.8, "centre_eV": -7.88, "lower_mark_eV": -8.1, "upper_mark_eV": -7.8}, "Sb 5p": {"electrons_per_atom": 4.9, "centre_eV": -1.08, "lower_mark_eV": -1.7, "upper_mark_eV": -0.6}, "O 2p": {"electrons_per_atom": 5.3, "centre_eV": -2.81, "lower_mark_eV": -3.4, "upper_mark_eV": -2.0}}, "shares_within_0.3_eV_of_the_valence_band_top_percent": {"Bi 6p": 57, "Sb 5p": 24, "Ba 5d": 13, "O 2p": 1, "the rest": 5}, "shares_within_0.3_eV_of_the_conduction_band_bottom_percent": {"Ba 5d": 88, "Bi 6p": 4, "Sb 5p": 3, "the rest": 5}, "shares_of_the_highest_filled_state_percent": {"Bi 6p": 59, "Sb 5p": 36, "the rest": 5}, "shares_of_the_lowest_empty_state_percent": {"Ba 5d": 96, "the rest": 4}}, "ground_state": {"method": "r²SCAN+rVV10", "program": "our DFT code", "energy_above_hull_meV_per_atom": 7, "magnetic_order": "none"}, "notes_on_the_results": {"notes": ["The highest energy at which Ba 5p holds most of the states is −12.44 eV, and the next band begins 2.75 eV above that.", "The remaining notes are on the crystal's structure and ground state.", "The crystal lies 7 meV per atom above another structure of this formula, one from OQMD in space group I4mm."]}, "run_times": {"this_property": ["Our DFT code, r²SCAN+rVV10 single point with density of states, 2 runs (14 atoms, 100 k-points, 8×8×8 k-mesh for the density of states): 53 to 59 s each on 16 vCPUs (AMD EPYC).", "Of these, the runs added for the analysis of the shells (methods run: r²SCAN+rVV10) used 16 vCPU-minutes.", "Of these, the runs added for the analysis of the band edges (methods run: r²SCAN+rVV10) used 14 vCPU-minutes.", "A calculation may also rest on runs that weren't added for it."]}}